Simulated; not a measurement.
{"formula": "V5Mo4Fe", "space_group": "P4/mmm", "property": "relaxed structure and formation energy", "method": {"name": "r²SCAN", "program": "dft", "known_error": "On magnetic metals in our tests, it missed measured formation enthalpies by 0.08 eV per atom and volumes by 2% on average. Its competing phases and elements may have used any of our builds. Put on one zero, their energies agreed within 0.13 meV per atom in nine of ten, but about one magnetic run in fifty ended in another state."}, "notes": ["A learned potential took the relaxation's first steps, and DFT finished it. No distortion of lower symmetry was looked for, except any that an order of spins or orbitals brings, so the crystal may be unstable against one.", "The hull is built from a list of measured and predicted phases of these elements, in the same method. Most of those were relaxed by a learned potential and then loosely by DFT, which in a few left the potential's cell as it was.", "In our tests the cohesive energies of 22 transition metals missed by 0.4 eV per atom on average, and a compound carries its elements' errors in proportion.", "The states at the Fermi level are averaged over about 0.1 eV.", "A label such as V1 counts that element's sites, in the structure's order.", "The formation energy is relative to bcc V, bcc Mo and ferromagnetic bcc Fe.", "Our list of phases has no other structure of this formula, so none was compared.", "r²SCAN puts the magnetic metals Cr, Fe and Co too low in energy beside many of their compounds, so one that has been made can seem unstable, most of all where that element is among its competing phases. In our tests, the formation energies of CoSb, Co₂P, Zr₂Co, HfCo₂, FeGe, FeSi and Cr₃Si lay about 0.1 to 0.2 eV per atom above measured ones, but those of Pt's alloys with Cr or Fe (CrPt₃, FePt, FePt₃ and Fe₃Pt) lay about as far below.", "r²SCAN can give a metal moments that are too large, or that the real one lacks, and can choose the wrong order."], "caution": "Some of these results are doubtful; see the notes after them.", "values": {"formation_energy_eV_per_atom": -0.11, "energy_above_hull_meV_per_atom": 17, "cohesive_energy_eV_per_atom": 5.16, "band_gap_eV": 0.0, "states_at_fermi_level_per_eV_per_atom": 0.55, "unenhanced_sommerfeld_coefficient_mJ_per_K2_per_mol_of_atoms": 1.3, "density_g_per_cm3": 8.23, "volume_Å3_per_atom": 14.0, "magnetic_order": "antiferromagnetic", "kind_of_order_is_decided_in_this_method": false, "net_moment_μB_per_formula_unit": 0.0, "dimensions_of_bonding": 3, "is_polar": false, "nearest_neighbours_Å": {"V–Fe": 2.59, "V–Mo": 2.62}, "neighbours": {"V1": "8 Mo at 2.64 Å and 6 V (4 at 3.04 and 2 at 3.07 Å)", "V2": "8 Mo (4 at 2.64 and 4 at 2.65 Å) and 6 V (1 at 3.03, 4 at 3.04 and 1 at 3.07 Å)", "V3": "4 Fe at 2.59 Å, 4 Mo at 2.62 Å and 6 V (1 at 2.89, 1 at 3.03 and 4 at 3.04 Å)", "Mo1": "8 V (4 at 2.64 and 4 at 2.65 Å) and 6 Mo (4 at 3.04, 1 at 3.06 and 1 at 3.07 Å)", "Mo2": "8 V (4 at 2.62 and 4 at 2.64 Å), 1 Fe at 2.95 Å and 5 Mo (4 at 3.04 and 1 at 3.07 Å)", "Fe": "8 V at 2.59 Å, 2 Mo at 2.95 Å and 4 Fe at 3.04 Å"}, "lowest_mixture_of_other_formulas": [{"formula": "VMo", "space_group": "Pm-3m", "share_of_atoms": 0.6, "formation_energy_eV_per_atom": -0.13, "structure_is_from": "OQMD"}, {"formula": "V3Mo2", "space_group": "R-3m", "share_of_atoms": 0.25, "formation_energy_eV_per_atom": -0.121, "structure_is_by_analogy": true}, {"formula": "VFe2", "space_group": "I4/mmm", "share_of_atoms": 0.15, "formation_energy_eV_per_atom": -0.127, "structure_is_by_analogy": true}], "energy_above_that_mixture_meV_per_atom": 17}, "structure": {"cell": {"a": 3.045, "c": 15.102}, "sites": [["V", "1a", 0, 0, 0], ["V", "2g", 0, 0, 0.2034], ["V", "2g", 0, 0, 0.4042], ["Mo", "2h", 0.5, 0.5, 0.1014], ["Mo", "2h", 0.5, 0.5, 0.3048], ["Fe", "1d", 0.5, 0.5, 0.5]], "relaxed_in": "r²SCAN", "before_relaxation": {"source": "a calculated one from the Alexandria database", "space_group": "P4/mmm", "cell": {"a": 3.047, "c": 15.142}, "sites": [["V", "1a", 0, 0, 0], ["V", "2g", 0, 0, 0.2047], ["V", "2g", 0, 0, 0.4064], ["Mo", "2h", 0.5, 0.5, 0.102], ["Mo", "2h", 0.5, 0.5, 0.3065], ["Fe", "1d", 0.5, 0.5, 0.5]]}}, "notes_on_the_results": {"notes": ["The magnetic order is undecided, since the lowest states are too close to rank with confidence."]}, "run_times": {"relaxation_and_ground_state": ["The learned potential PET-OMat, first guess at the structure, which DFT may not use (10 atoms): 9 s on 4 vCPUs (Intel Xeon).", "r²SCAN single point (10 atoms, 64 k-points, spin-polarised): 16 s on 4 vCPUs (AMD EPYC).", "r²SCAN relaxation, 2 runs (10 atoms, spin-polarised): 11 s (288 k-points, 5 steps) and 22 s (676 k-points, 4 steps) on 16 vCPUs (AMD EPYC).", "r²SCAN single point, 10 runs (10 atoms, light settings): from 10 s (324 k-points) to 24 s (400 k-points, spin-polarised) on 4 vCPUs (AMD EPYC), summing to 3.1 min.", "r²SCAN single point, 7 runs (spin-polarised): from 13 s (20 atoms, 162 k-points, light settings) to 32 s (20 atoms, 200 k-points, light settings) on 16 vCPUs (AMD EPYC), summing to 2.6 min.", "r²SCAN single point with band energies (20 atoms, 338 k-points, bands at 120 k-points, spin-polarised): 63 s on 16 vCPUs (AMD EPYC).", "Together these used 82 vCPU-minutes."]}}